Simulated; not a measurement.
{"material": "amorphous Al₀.₈Ta₀.₂O₁.₂₄N₀.₃₁ on 4H-SiC", "family": "amorphous insulators on GaN and silicon carbide", "design": {"channel": "4H-SiC", "host": "Al", "guest": "Ta", "share": 0.2, "nitrogen": 0.2}, "what": "one periodic stack of amorphous Al₀.₈Ta₀.₂O₁.₂₄N₀.₃₁ and 4H-SiC(0001), with two interfaces", "formula": "Al35Ta9C120H24N16O63Si120", "method": "Quenched from the melt with the learned potential PET-MAD, and partly relaxed in r²SCAN with the channel's inner planes held. The barriers use this stack's line-up, HSE06 edges for the channel, and dielectric-dependent PBE0 edges for the vibrating glass. The channel is two mirrored halves, whose backs are capped with hydrogen and face each other across a gap.", "check_against_measurements": {"summary": "Barriers for holes were compared with 18 photoemission values from three groups, mostly of simple oxides on GaN. A change of insulator within one group's values was 0.63 eV off, against 1.03 eV for predicting no change, but among the metal oxides alone it was hardly better than predicting no change. Barriers for electrons failed the same check (1.6 eV off, no better than no change), and oxynitrides, the interface's own dipole and the other properties are unchecked.", "properties": {"barrier for holes": {"bar": "missed, with an error in a change of 0.63 eV, where 0.5 was allowed and predicting no change gives 1.03", "least_change_taken_as_resolved": "0.65 eV"}}, "failed": {"barrier for electrons": "an error in a change of 1.63 eV, against a bar of 0.50 and 1.60 for predicting no change"}}, "known_limit": "Against 12 measured cases on GaN and SiC, ten of this method's conduction edges were within about 0.8 eV, as often high as low. MgO's was about 3 eV too low, and that of an oxide of Al and Ti 1.5 eV too high. So a change in the barrier for electrons between insulators was no better than predicting none.", "caveats": ["By our own rule, a cell is partly crystallised if its cations' strongest Bragg peak is over half a perfect crystal's. Glassy ones have 0.15 to 0.4 of it, and some lie between.", "The hybrid's gaps of these glasses can miss those of real films by about 2 eV either way. Silica's is 9.9 eV against a measured 8.9 (Afanas'ev and Stesmans, 2000), and MgO's barriers on GaN are 2.3 eV for holes and 0.1 for electrons, against a measured 1.2 and 2.8 (Supardan and colleagues, 2019)."], "against_photoemission": "This very pair wasn't compared. In the check's Al₂O₃ on 4H-SiC, the insulator's conduction edge over the channel's valence edge is 0.82 eV below one group's measured value, and the barrier for holes is 0.71 eV above one group's measured value. Nitrogen moves the valence edge, and this design may miss by another amount.", "quench_ps": 13.8, "partly_crystallised": false, "strongest_bragg_peak_of_the_cations": 0.359, "barriers_ev": {"electrons": 0.557, "holes": 2.113}, "r2scan_gap_at_one_k_point_ev": 2.167, "largest_force_left_ev_angstrom": 0.099, "structure_from_learned_potential": {"lattice_angstrom": [[9.228, 5.328, 0.0], [-9.228, 5.328, 0.0], [0.0, 0.0, 44.51]], "sites_fractional": [["Si", 0.0007, 0.5006, 0.6187], ["Si", 0.1659, 0.8352, 0.6133], ["Si", 0.9972, 0.0004, 0.6133], ["Si", 0.1692, 0.3382, 0.6144], ["Si", 0.3313, 0.6697, 0.6171], ["Si", 0.3325, 0.168, 0.6135], ["Si", 0.4988, 0.4985, 0.6158], ["Si", 0.6652, 0.8342, 0.6158], ["Si", 0.4968, 0.9982, 0.6162], ["Si", 0.6614, 0.3315, 0.6169], ["Si", 0.8315, 0.6691, 0.6177], ["Si", 0.8363, 0.1698, 0.6155], ["C", 0.1643, 0.6669, 0.6022], ["C", 0.3328, 0.0014, 0.6006], ["C", 0.1652, 0.1677, 0.6012], ["C", 0.3348, 0.5051, 0.6018], ["C", 0.4985, 0.8333, 0.6021], ["C", 0.498, 0.3326, 0.6006], ["C", 0.6659, 0.6669, 0.6021], ["C", 0.8323, 0.0012, 0.6011], ["C", 0.6657, 0.1662, 0.6027], ["C", 0.8327, 0.5007, 0.6044], ["C", 0.9983, 0.8334, 0.6011], ["C", 0.0017, 0.3375, 0.6017], ["Si", 0.1659, 0.666, 0.5594], ["Si", 0.3337, 0.0004, 0.5585], ["Si", 0.1663, 0.167, 0.5585], ["Si", 0.334, 0.5017, 0.5593], ["Si", 0.4997, 0.833, 0.5595], ["Si", 0.4999, 0.3332, 0.5587], ["Si", 0.6665, 0.6664, 0.5596], ["Si", 0.8329, 0.0001, 0.5588], ["Si", 0.6663, 0.1665, 0.5597], ["Si", 0.8333, 0.5002, 0.5604], ["Si", 0.9991, 0.8327, 0.5587], ["Si", 0.0002, 0.3347, 0.5593], ["C", 0.1667, 0.5, 0.5451], ["C", 0.3333, 0.8333, 0.5451], ["C", 0.1667, 1.0, 0.5451], ["C", 0.3333, 0.3333, 0.5451], ["C", 0.5, 0.6667, 0.5451], ["C", 0.5, 0.1667, 0.5451], ["C", 0.6667, 0.5, 0.5451], ["C", 0.8333, 0.8333, 0.5451], ["C", 0.6667, 1.0, 0.5451], ["C", 0.8333, 0.3333, 0.5451], ["C", 0.0, 0.6667, 0.5451], ["C", 0.0, 0.1667, 0.5451], ["Si", 0.1667, 0.5, 0.5025], ["Si", 0.3333, 0.8333, 0.5025], ["Si", 0.1667, 1.0, 0.5025], ["Si", 0.3333, 0.3333, 0.5025], ["Si", 0.5, 0.6667, 0.5025], ["Si", 0.5, 0.1667, 0.5025], ["Si", 0.6667, 0.5, 0.5025], ["Si", 0.8333, 0.8333, 0.5025], ["Si", 0.6667, 1.0, 0.5025], ["Si", 0.8333, 0.3333, 0.5025], ["Si", 0.0, 0.6667, 0.5025], ["Si", 0.0, 0.1667, 0.5025], ["C", 0.1667, 0.6667, 0.4884], ["C", 0.3333, 0.0, 0.4884], ["C", 0.1667, 0.1667, 0.4884], ["C", 0.3333, 0.5, 0.4884], ["C", 0.5, 0.8333, 0.4884], ["C", 0.5, 0.3333, 0.4884], ["C", 0.6667, 0.6667, 0.4884], ["C", 0.8333, 0.0, 0.4884], ["C", 0.6667, 0.1667, 0.4884], ["C", 0.8333, 0.5, 0.4884], ["C", 0.0, 0.8333, 0.4884], ["C", 0.0, 0.3333, 0.4884], ["Si", 0.1667, 0.6667, 0.446], ["Si", 0.3333, 0.0, 0.446], ["Si", 0.1667, 0.1667, 0.446], ["Si", 0.3333, 0.5, 0.446], ["Si", 0.5, 0.8333, 0.446], ["Si", 0.5, 0.3333, 0.446], ["Si", 0.6667, 0.6667, 0.446], ["Si", 0.8333, 0.0, 0.446], ["Si", 0.6667, 0.1667, 0.446], ["Si", 0.8333, 0.5, 0.446], ["Si", 0.0, 0.8333, 0.446], ["Si", 0.0, 0.3333, 0.446], ["C", 1.0, 0.5, 0.432], ["C", 0.1667, 0.8333, 0.432], ["C", 0.0, 0.0, 0.432], ["C", 0.1667, 0.3333, 0.432], ["C", 0.3333, 0.6667, 0.432], ["C", 0.3333, 0.1667, 0.432], ["C", 0.5, 0.5, 0.432], ["C", 0.6667, 0.8333, 0.432], ["C", 0.5, 1.0, 0.432], ["C", 0.6667, 0.3333, 0.432], ["C", 0.8333, 0.6667, 0.432], ["C", 0.8333, 0.1667, 0.432], ["Si", 1.0, 0.5, 0.3894], ["Si", 0.1667, 0.8333, 0.3894], ["Si", 0.0, 0.0, 0.3894], ["Si", 0.1667, 0.3333, 0.3894], ["Si", 0.3333, 0.6667, 0.3894], ["Si", 0.3333, 0.1667, 0.3894], ["Si", 0.5, 0.5, 0.3894], ["Si", 0.6667, 0.8333, 0.3894], ["Si", 0.5, 1.0, 0.3894], ["Si", 0.6667, 0.3333, 0.3894], ["Si", 0.8333, 0.6667, 0.3894], ["Si", 0.8333, 0.1667, 0.3894], ["C", 0.1667, 0.6667, 0.3752], ["C", 0.3333, 0.0, 0.3752], ["C", 0.1667, 0.1667, 0.3752], ["C", 0.3333, 0.5, 0.3752], ["C", 0.5, 0.8333, 0.3752], ["C", 0.5, 0.3333, 0.3752], ["C", 0.6667, 0.6667, 0.3752], ["C", 0.8333, 0.0, 0.3752], ["C", 0.6667, 0.1667, 0.3752], ["C", 0.8333, 0.5, 0.3752], ["C", 0.0, 0.8333, 0.3752], ["C", 0.0, 0.3333, 0.3752], ["H", 0.1667, 0.6667, 0.3512], ["H", 0.3333, 0.0, 0.3512], ["H", 0.1667, 0.1667, 0.3512], ["H", 0.3333, 0.5, 0.3512], ["H", 0.5, 0.8333, 0.3512], ["H", 0.5, 0.3333, 0.3512], ["H", 0.6667, 0.6667, 0.3512], ["H", 0.8333, 0.0, 0.3512], ["H", 0.6667, 0.1667, 0.3512], ["H", 0.8333, 0.5, 0.3512], ["H", 0.0, 0.8333, 0.3512], ["H", 0.0, 0.3333, 0.3512], ["Si", 0.0059, 0.5077, 0.9986], ["Si", 0.1698, 0.8406, 0.0013], ["Si", 0.9986, 0.9995, 0.9999], ["Si", 0.1718, 0.3433, 0.9982], ["Si", 0.3375, 0.6704, 0.999], ["Si", 0.3337, 0.1716, 0.0003], ["Si", 0.5051, 0.5024, 0.9997], ["Si", 0.6656, 0.8361, 0.9984], ["Si", 0.5015, 0.0056, 0.0006], ["Si", 0.6692, 0.3325, 0.9997], ["Si", 0.8377, 0.6704, 0.9989], ["Si", 0.8349, 0.1685, 0.999], ["C", 0.1716, 0.672, 0.0138], ["C", 0.3357, 0.0066, 0.0146], ["C", 0.1659, 0.1713, 0.0128], ["C", 0.3379, 0.5045, 0.014], ["C", 0.5008, 0.8369, 0.0134], ["C", 0.5021, 0.3348, 0.0141], ["C", 0.67, 0.6707, 0.0134], ["C", 0.8333, 0.0009, 0.0136], ["C", 0.6696, 0.1687, 0.0146], ["C", 0.8363, 0.5022, 0.0131], ["C", 0.0011, 0.8359, 0.015], ["C", 0.0028, 0.3382, 0.0124], ["Si", 0.1676, 0.6673, 0.0563], ["Si", 0.3338, 0.0013, 0.0568], ["Si", 0.1663, 0.1677, 0.0561], ["Si", 0.3341, 0.5008, 0.0563], ["Si", 0.5001, 0.8336, 0.0562], ["Si", 0.5004, 0.3336, 0.0565], ["Si", 0.6674, 0.6677, 0.056], ["Si", 0.833, 0.9996, 0.0561], ["Si", 0.6674, 0.1671, 0.0566], ["Si", 0.834, 0.5004, 0.056], ["Si", 0.9995, 0.8334, 0.0568], ["Si", 0.0006, 0.3343, 0.0557], ["C", 0.1667, 0.5, 0.0706], ["C", 0.3333, 0.8333, 0.0706], ["C", 0.1667, 1.0, 0.0706], ["C", 0.3333, 0.3333, 0.0706], ["C", 0.5, 0.6667, 0.0706], ["C", 0.5, 0.1667, 0.0706], ["C", 0.6667, 0.5, 0.0706], ["C", 0.8333, 0.8333, 0.0706], ["C", 0.6667, 1.0, 0.0706], ["C", 0.8333, 0.3333, 0.0706], ["C", 0.0, 0.6667, 0.0706], ["C", 0.0, 0.1667, 0.0706], ["Si", 0.1667, 0.5, 0.1131], ["Si", 0.3333, 0.8333, 0.1131], ["Si", 0.1667, 1.0, 0.1131], ["Si", 0.3333, 0.3333, 0.1131], ["Si", 0.5, 0.6667, 0.1131], ["Si", 0.5, 0.1667, 0.1131], ["Si", 0.6667, 0.5, 0.1131], ["Si", 0.8333, 0.8333, 0.1131], ["Si", 0.6667, 1.0, 0.1131], ["Si", 0.8333, 0.3333, 0.1131], ["Si", 0.0, 0.6667, 0.1131], ["Si", 0.0, 0.1667, 0.1131], ["C", 0.1667, 0.6667, 0.1273], ["C", 0.3333, 0.0, 0.1273], ["C", 0.1667, 0.1667, 0.1273], ["C", 0.3333, 0.5, 0.1273], ["C", 0.5, 0.8333, 0.1273], ["C", 0.5, 0.3333, 0.1273], ["C", 0.6667, 0.6667, 0.1273], ["C", 0.8333, 0.0, 0.1273], ["C", 0.6667, 0.1667, 0.1273], ["C", 0.8333, 0.5, 0.1273], ["C", 0.0, 0.8333, 0.1273], ["C", 0.0, 0.3333, 0.1273], ["Si", 0.1667, 0.6667, 0.1697], ["Si", 0.3333, 0.0, 0.1697], ["Si", 0.1667, 0.1667, 0.1697], ["Si", 0.3333, 0.5, 0.1697], ["Si", 0.5, 0.8333, 0.1697], ["Si", 0.5, 0.3333, 0.1697], ["Si", 0.6667, 0.6667, 0.1697], ["Si", 0.8333, 0.0, 0.1697], ["Si", 0.6667, 0.1667, 0.1697], ["Si", 0.8333, 0.5, 0.1697], ["Si", 0.0, 0.8333, 0.1697], ["Si", 0.0, 0.3333, 0.1697], ["C", 1.0, 0.5, 0.1837], ["C", 0.1667, 0.8333, 0.1837], ["C", 0.0, 0.0, 0.1837], ["C", 0.1667, 0.3333, 0.1837], ["C", 0.3333, 0.6667, 0.1837], ["C", 0.3333, 0.1667, 0.1837], ["C", 0.5, 0.5, 0.1837], ["C", 0.6667, 0.8333, 0.1837], ["C", 0.5, 1.0, 0.1837], ["C", 0.6667, 0.3333, 0.1837], ["C", 0.8333, 0.6667, 0.1837], ["C", 0.8333, 0.1667, 0.1837], ["Si", 1.0, 0.5, 0.2263], ["Si", 0.1667, 0.8333, 0.2263], ["Si", 0.0, 0.0, 0.2263], ["Si", 0.1667, 0.3333, 0.2263], ["Si", 0.3333, 0.6667, 0.2263], ["Si", 0.3333, 0.1667, 0.2263], ["Si", 0.5, 0.5, 0.2263], ["Si", 0.6667, 0.8333, 0.2263], ["Si", 0.5, 1.0, 0.2263], ["Si", 0.6667, 0.3333, 0.2263], ["Si", 0.8333, 0.6667, 0.2263], ["Si", 0.8333, 0.1667, 0.2263], ["C", 0.1667, 0.6667, 0.2404], ["C", 0.3333, 0.0, 0.2404], ["C", 0.1667, 0.1667, 0.2404], ["C", 0.3333, 0.5, 0.2404], ["C", 0.5, 0.8333, 0.2404], ["C", 0.5, 0.3333, 0.2404], ["C", 0.6667, 0.6667, 0.2404], ["C", 0.8333, 0.0, 0.2404], ["C", 0.6667, 0.1667, 0.2404], ["C", 0.8333, 0.5, 0.2404], ["C", 0.0, 0.8333, 0.2404], ["C", 0.0, 0.3333, 0.2404], ["H", 0.1667, 0.6667, 0.2645], ["H", 0.3333, 0.0, 0.2645], ["H", 0.1667, 0.1667, 0.2645], ["H", 0.3333, 0.5, 0.2645], ["H", 0.5, 0.8333, 0.2645], ["H", 0.5, 0.3333, 0.2645], ["H", 0.6667, 0.6667, 0.2645], ["H", 0.8333, 0.0, 0.2645], ["H", 0.6667, 0.1667, 0.2645], ["H", 0.8333, 0.5, 0.2645], ["H", 0.0, 0.8333, 0.2645], ["H", 0.0, 0.3333, 0.2645], ["O", 0.4546, 0.8527, 0.8189], ["N", 0.6589, 0.835, 0.9589], ["O", 0.0353, 0.0056, 0.7576], ["N", 0.0594, 0.2079, 0.7042], ["Ta", 0.7966, 0.9573, 0.8717], ["O", 0.0421, 0.8984, 0.8053], ["Al", 0.7723, 0.2292, 0.7374], ["Al", 0.0435, 0.5232, 0.6942], ["O", 0.4106, 0.3716, 0.8313], ["O", 0.3607, 0.9111, 0.867], ["O", 0.5039, 0.0177, 0.9641], ["O", 0.8533, 0.1781, 0.6513], ["O", 0.9636, 0.4397, 0.8487], ["O", 0.7702, 0.6505, 0.7969], ["Al", 0.1819, 0.5256, 0.9372], ["O", 0.6161, 0.572, 0.8569], ["Al", 0.7164, 0.9209, 0.732], ["Al", 0.3031, 0.3887, 0.8], ["N", 0.4692, 0.9795, 0.6543], ["O", 0.5518, 0.7342, 0.7277], ["O", 0.3113, 0.0228, 0.9167], ["O", 0.9255, 0.4911, 0.7808], ["O", 0.912, 0.3581, 0.7109], ["Al", 0.198, 0.8938, 0.8883], ["Ta", 0.995, 0.4127, 0.8087], ["O", 0.1707, 0.1918, 0.9199], ["O", 0.1492, 0.674, 0.9161], ["Al", 0.0854, 0.2581, 0.8944], ["Al", 0.7698, 0.5086, 0.7714], ["Ta", 0.4033, 0.4918, 0.8712], ["O", 0.7667, 0.0805, 0.7592], ["O", 0.839, 0.6969, 0.6542], ["O", 0.2273, 0.5384, 0.7088], ["Al", 0.5061, 0.3263, 0.7343], ["O", 0.1841, 0.3451, 0.6509], ["O", 0.9951, 0.9845, 0.9626], ["Al", 0.0244, 0.0393, 0.7205], ["N", 0.6586, 0.3251, 0.9611], ["O", 0.3164, 0.6782, 0.6538], ["Al", 0.6021, 0.6499, 0.759], ["Ta", 0.0033, 0.555, 0.8844], ["O", 0.8271, 0.1576, 0.9629], ["N", 0.5054, 0.3285, 0.9139], ["O", 0.7456, 0.8341, 0.7644], ["O", 0.1669, 0.8537, 0.9649], ["O", 0.5977, 0.874, 0.8789], ["O", 0.3475, 0.7319, 0.7654], ["O", 0.0334, 0.5364, 0.9618], ["Al", 0.4354, 0.7972, 0.86], ["O", 0.2192, 0.9156, 0.7586], ["O", 0.0415, 0.8599, 0.9169], ["N", 0.0674, 0.7301, 0.8625], ["O", 0.0679, 0.4101, 0.9057], ["Al", 0.1937, 0.0547, 0.7817], ["N", 0.7179, 0.0814, 0.7065], ["Al", 0.0316, 0.8584, 0.8431], ["O", 0.6337, 0.1039, 0.9145], ["Al", 0.4266, 0.0009, 0.8327], ["Al", 0.8249, 0.8411, 0.6694], ["N", 0.3678, 0.5231, 0.9128], ["O", 0.8783, 0.2125, 0.8055], ["O", 0.6898, 0.6826, 0.9147], ["Al", 0.83, 0.8318, 0.9407], ["O", 0.3196, 0.1619, 0.652], ["O", 0.3527, 0.0941, 0.8143], ["O", 0.8255, 0.9729, 0.9152], ["Al", 0.5975, 0.5226, 0.8164], ["O", 0.7461, 0.9439, 0.8272], ["Ta", 0.5066, 0.1541, 0.9319], ["N", 0.3937, 0.3594, 0.7051], ["O", 0.1172, 0.7062, 0.7024], ["N", 0.5096, 0.4998, 0.9609], ["N", 0.8294, 0.5362, 0.9018], ["N", 0.1887, 0.475, 0.7993], ["O", 0.8458, 0.9097, 0.7065], ["O", 0.9248, 0.7104, 0.749], ["O", 0.6323, 0.3191, 0.6528], ["O", 0.4894, 0.4732, 0.6516], ["Al", 0.8951, 0.2025, 0.6883], ["O", 0.1235, 0.9618, 0.704], ["Al", 0.3375, 0.3478, 0.9375], ["Ta", 0.2367, 0.3727, 0.6918], ["O", 0.175, 0.8545, 0.6513], ["Al", 0.7084, 0.0196, 0.9393], ["Al", 0.5185, 0.2099, 0.7885], ["O", 0.6325, 0.5118, 0.745], ["Al", 0.4855, 0.3244, 0.6715], ["N", 0.8477, 0.6739, 0.9601], ["Al", 0.0314, 0.7096, 0.9427], ["Al", 0.2589, 0.1871, 0.8402], ["Al", 0.3735, 0.9049, 0.7561], ["Al", 0.1588, 0.0291, 0.9384], ["O", 0.0115, 0.5006, 0.6555], ["O", 0.1728, 0.019, 0.8606], ["N", 0.4754, 0.5683, 0.7903], ["Al", 0.5044, 0.6555, 0.9419], ["O", 0.8681, 0.8251, 0.8633], ["O", 0.6818, 0.8441, 0.6522], ["Ta", 0.6935, 0.046, 0.8017], ["N", 0.3592, 0.6123, 0.849], ["O", 0.6123, 0.1338, 0.8263], ["O", 0.6332, 0.388, 0.8012], ["Ta", 0.535, 0.0515, 0.6925], ["Al", 0.3664, 0.6571, 0.8031], ["Al", 0.3725, 0.6951, 0.7274], ["O", 0.5191, 0.0428, 0.775], ["O", 0.5105, 0.2114, 0.7028], ["Al", 0.1632, 0.0035, 0.6664], ["O", 0.0006, 0.9897, 0.6515], ["N", 0.3937, 0.8746, 0.713], ["Al", 0.2863, 0.8021, 0.6741], ["O", 0.6746, 0.3063, 0.7519], ["O", 0.387, 0.2161, 0.7635], ["O", 0.3231, 0.1734, 0.9625], ["O", 0.935, 0.1501, 0.8701], ["O", 0.1859, 0.1969, 0.8038], ["Al", 0.9004, 0.8201, 0.7773], ["Ta", 0.6698, 0.4776, 0.9362], ["Al", 0.7659, 0.6496, 0.8819], ["O", 0.2237, 0.3044, 0.8664], ["O", 0.193, 0.3726, 0.9613], ["O", 0.3446, 0.6618, 0.9612], ["Al", 0.0874, 0.812, 0.7302]]}, "structure_after_r2scan": {"lattice_angstrom": [[9.228, 5.328, 0.0], [-9.228, 5.328, 0.0], [0.0, 0.0, 44.51]], "sites_fractional": [["Si", 0.9987, 0.4974, 0.6184], ["Si", 0.1645, 0.8322, 0.6133], ["Si", 0.996, 0.9979, 0.6134], ["Si", 0.1664, 0.3347, 0.6142], ["Si", 0.3297, 0.6666, 0.617], ["Si", 0.331, 0.1654, 0.6135], ["Si", 0.4959, 0.4954, 0.6163], ["Si", 0.664, 0.8316, 0.6161], ["Si", 0.4958, 0.996, 0.6162], ["Si", 0.6607, 0.3301, 0.6171], ["Si", 0.83, 0.6663, 0.6177], ["Si", 0.8347, 0.167, 0.6156], ["C", 0.1629, 0.6645, 0.6022], ["C", 0.3315, 0.9991, 0.6008], ["C", 0.1639, 0.1653, 0.6012], ["C", 0.3328, 0.5021, 0.6019], ["C", 0.4975, 0.831, 0.6022], ["C", 0.4969, 0.3307, 0.6008], ["C", 0.6634, 0.6638, 0.6023], ["C", 0.831, 0.9988, 0.6012], ["C", 0.6648, 0.1648, 0.6029], ["C", 0.8314, 0.4986, 0.6043], ["C", 0.9973, 0.8312, 0.6011], ["C", 0.9995, 0.3344, 0.6016], ["Si", 0.1656, 0.6656, 0.5594], ["Si", 0.3336, 0.0001, 0.5586], ["Si", 0.1661, 0.1664, 0.5586], ["Si", 0.3338, 0.5013, 0.5594], ["Si", 0.4996, 0.8326, 0.5595], ["Si", 0.4997, 0.3329, 0.5589], ["Si", 0.6658, 0.6657, 0.5597], ["Si", 0.8327, 0.9997, 0.5589], ["Si", 0.6661, 0.1662, 0.5598], ["Si", 0.8331, 0.4998, 0.5604], ["Si", 0.999, 0.8322, 0.5588], ["Si", 0.9998, 0.3341, 0.5593], ["C", 0.1667, 0.5, 0.5451], ["C", 0.3333, 0.8333, 0.5451], ["C", 0.1667, 1.0, 0.5451], ["C", 0.3333, 0.3333, 0.5451], ["C", 0.5, 0.6667, 0.5451], ["C", 0.5, 0.1667, 0.5451], ["C", 0.6667, 0.5, 0.5451], ["C", 0.8333, 0.8333, 0.5451], ["C", 0.6667, 1.0, 0.5451], ["C", 0.8333, 0.3333, 0.5451], ["C", 0.0, 0.6667, 0.5451], ["C", 0.0, 0.1667, 0.5451], ["Si", 0.1667, 0.5, 0.5025], ["Si", 0.3333, 0.8333, 0.5025], ["Si", 0.1667, 1.0, 0.5025], ["Si", 0.3333, 0.3333, 0.5025], ["Si", 0.5, 0.6667, 0.5025], ["Si", 0.5, 0.1667, 0.5025], ["Si", 0.6667, 0.5, 0.5025], ["Si", 0.8333, 0.8333, 0.5025], ["Si", 0.6667, 1.0, 0.5025], ["Si", 0.8333, 0.3333, 0.5025], ["Si", 0.0, 0.6667, 0.5025], ["Si", 0.0, 0.1667, 0.5025], ["C", 0.1667, 0.6667, 0.4884], ["C", 0.3333, 0.0, 0.4884], ["C", 0.1667, 0.1667, 0.4884], ["C", 0.3333, 0.5, 0.4884], ["C", 0.5, 0.8333, 0.4884], ["C", 0.5, 0.3333, 0.4884], ["C", 0.6667, 0.6667, 0.4884], ["C", 0.8333, 0.0, 0.4884], ["C", 0.6667, 0.1667, 0.4884], ["C", 0.8333, 0.5, 0.4884], ["C", 0.0, 0.8333, 0.4884], ["C", 0.0, 0.3333, 0.4884], ["Si", 0.1667, 0.6667, 0.446], ["Si", 0.3333, 0.0, 0.446], ["Si", 0.1667, 0.1667, 0.446], ["Si", 0.3333, 0.5, 0.446], ["Si", 0.5, 0.8333, 0.446], ["Si", 0.5, 0.3333, 0.446], ["Si", 0.6667, 0.6667, 0.446], ["Si", 0.8333, 0.0, 0.446], ["Si", 0.6667, 0.1667, 0.446], ["Si", 0.8333, 0.5, 0.446], ["Si", 0.0, 0.8333, 0.446], ["Si", 0.0, 0.3333, 0.446], ["C", 1.0, 0.5, 0.432], ["C", 0.1667, 0.8333, 0.432], ["C", 0.0, 0.0, 0.432], ["C", 0.1667, 0.3333, 0.432], ["C", 0.3333, 0.6667, 0.432], ["C", 0.3333, 0.1667, 0.432], ["C", 0.5, 0.5, 0.432], ["C", 0.6667, 0.8333, 0.432], ["C", 0.5, 1.0, 0.432], ["C", 0.6667, 0.3333, 0.432], ["C", 0.8333, 0.6667, 0.432], ["C", 0.8333, 0.1667, 0.432], ["Si", 1.0, 0.5, 0.3894], ["Si", 0.1667, 0.8333, 0.3894], ["Si", 0.0, 0.0, 0.3894], ["Si", 0.1667, 0.3333, 0.3894], ["Si", 0.3333, 0.6667, 0.3894], ["Si", 0.3333, 0.1667, 0.3894], ["Si", 0.5, 0.5, 0.3894], ["Si", 0.6667, 0.8333, 0.3894], ["Si", 0.5, 1.0, 0.3894], ["Si", 0.6667, 0.3333, 0.3894], ["Si", 0.8333, 0.6667, 0.3894], ["Si", 0.8333, 0.1667, 0.3894], ["C", 0.1667, 0.6667, 0.3752], ["C", 0.3333, 0.0, 0.3752], ["C", 0.1667, 0.1667, 0.3752], ["C", 0.3333, 0.5, 0.3752], ["C", 0.5, 0.8333, 0.3752], ["C", 0.5, 0.3333, 0.3752], ["C", 0.6667, 0.6667, 0.3752], ["C", 0.8333, 0.0, 0.3752], ["C", 0.6667, 0.1667, 0.3752], ["C", 0.8333, 0.5, 0.3752], ["C", 0.0, 0.8333, 0.3752], ["C", 0.0, 0.3333, 0.3752], ["H", 0.1667, 0.6667, 0.3512], ["H", 0.3333, 0.0, 0.3512], ["H", 0.1667, 0.1667, 0.3512], ["H", 0.3333, 0.5, 0.3512], ["H", 0.5, 0.8333, 0.3512], ["H", 0.5, 0.3333, 0.3512], ["H", 0.6667, 0.6667, 0.3512], ["H", 0.8333, 0.0, 0.3512], ["H", 0.6667, 0.1667, 0.3512], ["H", 0.8333, 0.5, 0.3512], ["H", 0.0, 0.8333, 0.3512], ["H", 0.0, 0.3333, 0.3512], ["Si", 0.005, 0.5043, 0.9991], ["Si", 0.1689, 0.8378, 0.0016], ["Si", 0.9985, 0.9967, 0.0001], ["Si", 0.1706, 0.3397, 0.9988], ["Si", 0.3369, 0.6674, 0.9992], ["Si", 0.3331, 0.1682, 0.0008], ["Si", 0.5042, 0.4991, 0.0001], ["Si", 0.6654, 0.8334, 0.9986], ["Si", 0.4996, 0.0027, 0.0013], ["Si", 0.6681, 0.3295, 0.0003], ["Si", 0.837, 0.6671, 0.9991], ["Si", 0.834, 0.165, 0.9992], ["C", 0.1711, 0.6695, 0.0138], ["C", 0.3341, 0.0034, 0.015], ["C", 0.1655, 0.1685, 0.0129], ["C", 0.3371, 0.5017, 0.0142], ["C", 0.5002, 0.8345, 0.0134], ["C", 0.5013, 0.3321, 0.0143], ["C", 0.6693, 0.6682, 0.0134], ["C", 0.8333, 0.9985, 0.0136], ["C", 0.6691, 0.1659, 0.0147], ["C", 0.8356, 0.4994, 0.0132], ["C", 0.0006, 0.8333, 0.0152], ["C", 0.0017, 0.3352, 0.0125], ["Si", 0.1676, 0.667, 0.0563], ["Si", 0.3334, 0.0008, 0.057], ["Si", 0.1661, 0.1671, 0.0561], ["Si", 0.3341, 0.5004, 0.0564], ["Si", 0.5, 0.8331, 0.0562], ["Si", 0.5001, 0.333, 0.0566], ["Si", 0.6674, 0.6673, 0.056], ["Si", 0.8329, 0.9991, 0.0562], ["Si", 0.6673, 0.1667, 0.0567], ["Si", 0.8339, 0.4999, 0.0561], ["Si", 0.9993, 0.8329, 0.0568], ["Si", 0.0002, 0.3337, 0.0558], ["C", 0.1667, 0.5, 0.0706], ["C", 0.3333, 0.8333, 0.0706], ["C", 0.1667, 1.0, 0.0706], ["C", 0.3333, 0.3333, 0.0706], ["C", 0.5, 0.6667, 0.0706], ["C", 0.5, 0.1667, 0.0706], ["C", 0.6667, 0.5, 0.0706], ["C", 0.8333, 0.8333, 0.0706], ["C", 0.6667, 1.0, 0.0706], ["C", 0.8333, 0.3333, 0.0706], ["C", 0.0, 0.6667, 0.0706], ["C", 0.0, 0.1667, 0.0706], ["Si", 0.1667, 0.5, 0.1131], ["Si", 0.3333, 0.8333, 0.1131], ["Si", 0.1667, 1.0, 0.1131], ["Si", 0.3333, 0.3333, 0.1131], ["Si", 0.5, 0.6667, 0.1131], ["Si", 0.5, 0.1667, 0.1131], ["Si", 0.6667, 0.5, 0.1131], ["Si", 0.8333, 0.8333, 0.1131], ["Si", 0.6667, 1.0, 0.1131], ["Si", 0.8333, 0.3333, 0.1131], ["Si", 0.0, 0.6667, 0.1131], ["Si", 0.0, 0.1667, 0.1131], ["C", 0.1667, 0.6667, 0.1273], ["C", 0.3333, 0.0, 0.1273], ["C", 0.1667, 0.1667, 0.1273], ["C", 0.3333, 0.5, 0.1273], ["C", 0.5, 0.8333, 0.1273], ["C", 0.5, 0.3333, 0.1273], ["C", 0.6667, 0.6667, 0.1273], ["C", 0.8333, 0.0, 0.1273], ["C", 0.6667, 0.1667, 0.1273], ["C", 0.8333, 0.5, 0.1273], ["C", 0.0, 0.8333, 0.1273], ["C", 0.0, 0.3333, 0.1273], ["Si", 0.1667, 0.6667, 0.1697], ["Si", 0.3333, 0.0, 0.1697], ["Si", 0.1667, 0.1667, 0.1697], ["Si", 0.3333, 0.5, 0.1697], ["Si", 0.5, 0.8333, 0.1697], ["Si", 0.5, 0.3333, 0.1697], ["Si", 0.6667, 0.6667, 0.1697], ["Si", 0.8333, 0.0, 0.1697], ["Si", 0.6667, 0.1667, 0.1697], ["Si", 0.8333, 0.5, 0.1697], ["Si", 0.0, 0.8333, 0.1697], ["Si", 0.0, 0.3333, 0.1697], ["C", 1.0, 0.5, 0.1837], ["C", 0.1667, 0.8333, 0.1837], ["C", 0.0, 0.0, 0.1837], ["C", 0.1667, 0.3333, 0.1837], ["C", 0.3333, 0.6667, 0.1837], ["C", 0.3333, 0.1667, 0.1837], ["C", 0.5, 0.5, 0.1837], ["C", 0.6667, 0.8333, 0.1837], ["C", 0.5, 1.0, 0.1837], ["C", 0.6667, 0.3333, 0.1837], ["C", 0.8333, 0.6667, 0.1837], ["C", 0.8333, 0.1667, 0.1837], ["Si", 1.0, 0.5, 0.2263], ["Si", 0.1667, 0.8333, 0.2263], ["Si", 0.0, 0.0, 0.2263], ["Si", 0.1667, 0.3333, 0.2263], ["Si", 0.3333, 0.6667, 0.2263], ["Si", 0.3333, 0.1667, 0.2263], ["Si", 0.5, 0.5, 0.2263], ["Si", 0.6667, 0.8333, 0.2263], ["Si", 0.5, 1.0, 0.2263], ["Si", 0.6667, 0.3333, 0.2263], ["Si", 0.8333, 0.6667, 0.2263], ["Si", 0.8333, 0.1667, 0.2263], ["C", 0.1667, 0.6667, 0.2404], ["C", 0.3333, 0.0, 0.2404], ["C", 0.1667, 0.1667, 0.2404], ["C", 0.3333, 0.5, 0.2404], ["C", 0.5, 0.8333, 0.2404], ["C", 0.5, 0.3333, 0.2404], ["C", 0.6667, 0.6667, 0.2404], ["C", 0.8333, 0.0, 0.2404], ["C", 0.6667, 0.1667, 0.2404], ["C", 0.8333, 0.5, 0.2404], ["C", 0.0, 0.8333, 0.2404], ["C", 0.0, 0.3333, 0.2404], ["H", 0.1667, 0.6667, 0.2645], ["H", 0.3333, 0.0, 0.2645], ["H", 0.1667, 0.1667, 0.2645], ["H", 0.3333, 0.5, 0.2645], ["H", 0.5, 0.8333, 0.2645], ["H", 0.5, 0.3333, 0.2645], ["H", 0.6667, 0.6667, 0.2645], ["H", 0.8333, 0.0, 0.2645], ["H", 0.6667, 0.1667, 0.2645], ["H", 0.8333, 0.5, 0.2645], ["H", 0.0, 0.8333, 0.2645], ["H", 0.0, 0.3333, 0.2645], ["O", 0.4514, 0.8376, 0.8189], ["N", 0.6601, 0.8301, 0.9589], ["O", 0.0354, 0.9947, 0.758], ["N", 0.0599, 0.2008, 0.7045], ["Ta", 0.7969, 0.9476, 0.8716], ["O", 0.0383, 0.8838, 0.8056], ["Al", 0.7722, 0.2202, 0.7371], ["Al", 0.0397, 0.5131, 0.6936], ["O", 0.4072, 0.3577, 0.8323], ["O", 0.363, 0.9036, 0.8668], ["O", 0.4949, 0.0137, 0.9648], ["O", 0.8489, 0.1717, 0.6515], ["O", 0.9575, 0.4271, 0.8496], ["O", 0.7622, 0.637, 0.7963], ["Al", 0.1808, 0.518, 0.938], ["O", 0.6145, 0.5602, 0.857], ["Al", 0.7151, 0.9104, 0.7321], ["Al", 0.2987, 0.377, 0.801], ["N", 0.4681, 0.9768, 0.6545], ["O", 0.5514, 0.7232, 0.7282], ["O", 0.3113, 0.0152, 0.9168], ["O", 0.9191, 0.4786, 0.7818], ["O", 0.9088, 0.3478, 0.7105], ["Al", 0.1994, 0.8856, 0.8884], ["Ta", 0.9904, 0.4015, 0.8097], ["O", 0.1698, 0.1834, 0.9206], ["O", 0.1487, 0.6664, 0.9166], ["Al", 0.0827, 0.2477, 0.8954], ["Al", 0.7619, 0.4926, 0.7719], ["Ta", 0.4015, 0.4806, 0.8721], ["O", 0.7766, 0.0765, 0.7587], ["O", 0.8359, 0.6917, 0.6541], ["O", 0.2235, 0.5271, 0.7087], ["Al", 0.5001, 0.3133, 0.7344], ["O", 0.1748, 0.3368, 0.6507], ["O", 0.9948, 0.9789, 0.9629], ["Al", 0.0253, 0.0323, 0.7211], ["N", 0.6546, 0.3188, 0.9615], ["O", 0.3145, 0.6732, 0.6537], ["Al", 0.6011, 0.6384, 0.7602], ["Ta", 0.0025, 0.5464, 0.885], ["O", 0.8261, 0.1522, 0.9631], ["N", 0.5052, 0.322, 0.9136], ["O", 0.7413, 0.8268, 0.7658], ["O", 0.1648, 0.8502, 0.9651], ["O", 0.598, 0.8638, 0.8792], ["O", 0.3424, 0.7156, 0.765], ["O", 0.0323, 0.5316, 0.9621], ["Al", 0.435, 0.7867, 0.8602], ["O", 0.2145, 0.8989, 0.7586], ["O", 0.0406, 0.8521, 0.9171], ["N", 0.0696, 0.7212, 0.8629], ["O", 0.0658, 0.4005, 0.9067], ["Al", 0.1958, 0.0425, 0.782], ["N", 0.7148, 0.0699, 0.7069], ["Al", 0.0307, 0.847, 0.8434], ["O", 0.6335, 0.0945, 0.9153], ["Al", 0.4262, 0.9873, 0.8317], ["Al", 0.8236, 0.836, 0.6694], ["N", 0.3648, 0.5138, 0.9134], ["O", 0.8784, 0.201, 0.8063], ["O", 0.6872, 0.6752, 0.9147], ["Al", 0.832, 0.825, 0.9408], ["O", 0.3174, 0.1572, 0.6523], ["O", 0.3495, 0.0755, 0.813], ["O", 0.8293, 0.9661, 0.9151], ["Al", 0.5912, 0.5073, 0.8169], ["O", 0.7467, 0.9337, 0.8274], ["Ta", 0.5064, 0.1455, 0.9325], ["N", 0.3891, 0.3486, 0.7059], ["O", 0.113, 0.6957, 0.7023], ["N", 0.5074, 0.4933, 0.9612], ["N", 0.8289, 0.5291, 0.9019], ["N", 0.1847, 0.4634, 0.8011], ["O", 0.8462, 0.903, 0.7069], ["O", 0.9196, 0.7006, 0.7488], ["O", 0.6325, 0.3195, 0.6531], ["O", 0.4809, 0.4661, 0.6524], ["Al", 0.8931, 0.191, 0.6882], ["O", 0.1232, 0.9542, 0.7042], ["Al", 0.3338, 0.3389, 0.9388], ["Ta", 0.2361, 0.364, 0.6911], ["O", 0.1734, 0.8496, 0.6515], ["Al", 0.7154, 0.0137, 0.9389], ["Al", 0.5208, 0.1938, 0.7876], ["O", 0.6267, 0.4975, 0.7454], ["Al", 0.4835, 0.3181, 0.6716], ["N", 0.8467, 0.6679, 0.9602], ["Al", 0.0303, 0.7018, 0.9431], ["Al", 0.2538, 0.1767, 0.8409], ["Al", 0.3687, 0.8885, 0.7557], ["Al", 0.1592, 0.0195, 0.9391], ["O", 0.0076, 0.4949, 0.6552], ["O", 0.1711, 0.009, 0.8607], ["N", 0.4697, 0.554, 0.791], ["Al", 0.5053, 0.6497, 0.9418], ["O", 0.8672, 0.814, 0.8636], ["O", 0.6805, 0.8401, 0.6524], ["Ta", 0.6974, 0.0332, 0.8003], ["N", 0.3584, 0.601, 0.85], ["O", 0.6103, 0.1209, 0.8233], ["O", 0.6256, 0.3732, 0.8014], ["Ta", 0.5315, 0.0406, 0.6928], ["Al", 0.362, 0.644, 0.8032], ["Al", 0.3712, 0.6823, 0.727], ["O", 0.5208, 0.0257, 0.7728], ["O", 0.5096, 0.2029, 0.7028], ["Al", 0.1613, 0.9982, 0.6666], ["O", 0.9991, 0.9851, 0.6518], ["N", 0.3894, 0.8612, 0.7127], ["Al", 0.2809, 0.7932, 0.6743], ["O", 0.6715, 0.2916, 0.7527], ["O", 0.3841, 0.1967, 0.763], ["O", 0.3229, 0.1682, 0.9628], ["O", 0.9349, 0.1405, 0.8704], ["O", 0.1849, 0.1846, 0.8042], ["Al", 0.8981, 0.8094, 0.7774], ["Ta", 0.6656, 0.4688, 0.9365], ["Al", 0.7626, 0.6395, 0.8823], ["O", 0.2196, 0.294, 0.8671], ["O", 0.191, 0.3665, 0.9618], ["O", 0.344, 0.656, 0.9614], ["Al", 0.0823, 0.8007, 0.73]]}, "definitions": "The barrier for holes is the channel's valence edge less the insulator's, and that for electrons is the insulator's conduction edge less the channel's. By our own rule, the glass's valence edge passes over one filled level for every 20 anions, which in oxides usually puts it 0.2 to 0.7 eV under the highest, and with nitrogen can put it further. Its conduction edge passes over up to as many empty levels that are spread over fewer than ten atoms.", "run_times": ["r²SCAN and HSE06 on the channel's crystal (8 atoms): 8 s on 16 vCPUs (Intel Xeon).", "melt, quench and vibrations of the glass with PET-MAD, 6 runs (117 atoms): 1,070 to 2,501 s each on 4 vCPUs (AMD EPYC, Intel Xeon).", "r²SCAN relaxation of the glass in the DFT code, 6 runs (117 atoms): 149 to 456 s each on 16 vCPUs (Intel Xeon).", "levels of the glass in the DFT code, once with HSE06 and twice with dielectric-dependent PBE0, 6 runs (117 atoms): 219 to 464 s each on 16 vCPUs (Intel Xeon).", "melt and quench of the insulator on the channel with PET-MAD, 10 runs (291 atoms): 753 to 1,647 s each on 16 vCPUs (AMD EPYC, Intel Xeon).", "r²SCAN relaxation of the stack in the DFT code, 10 runs (387 atoms): 202 to 472 s each on 16 vCPUs (Intel Xeon)."]}